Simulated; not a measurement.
{"formula": "ZnFe2(SO4)4·14H2O", "space_group": "P-1", "property": "electric field gradients and quadrupole couplings", "method": {"name": "r²SCAN+U+rVV10 (U = 2.5 eV on Fe)", "program": "dft", "known_error": "In our tests on 74 crystals, none a known magnet or with a U, 83 quadrupole couplings lay typically 10% from the measured ones, but small ones can be far off, and in four salts with nearly degenerate d orbitals Fe's Mössbauer splittings were mostly 1.6 to 3 times too large."}, "notes": ["The gradients are for atoms at rest. Vzz is the tensor's principal value of largest size. A coupling is the size of eQVzz/h, for the isotope's tabulated quadrupole moment Q (Stone, IAEA, INDC(NDS)-0833, 2021). A site's number counts its element's sites in the structure's order.", "The gradients are those of the magnetic state, whose order, uneven filling of the orbitals or slight distortion can give a site a gradient or an asymmetry that the structure's symmetry forbids. Where it makes a site's atoms differ, the largest is given. An NQR line leaves out the hyperfine field of that order, which would split it.", "Our tests had no ²H. Where water or a CH₃, NH₃ or NH₄ group turns, a measured coupling is an average, and can be far smaller.", "The remaining notes are on the crystal's structure and ground state.", "In our tests on oxides, the gap in r²SCAN with a U missed measured ones by 0.5 eV on average, and was about as often too wide as too narrow.", "r²SCAN+U+rVV10 can choose the wrong magnetic order, or give one to a crystal that really has none."], "caution": "The crystal's structure or ground state is in some doubt; see the notes after the results.", "values": {"sites": {"Zn": {"Vzz_1e21_V_per_m2": -1.11, "asymmetry": 0.42, "Vzz_axis": "at 48° to its shortest bond (to O)", "isotope": "67Zn", "quadrupole_coupling_size_MHz": 3.27, "highest_NQR_line_MHz": 0.95}, "Fe": {"Vzz_1e21_V_per_m2": 1.16, "asymmetry": 0.61}, "H1": {"Vzz_1e21_V_per_m2": 3.67, "asymmetry": 0.14, "isotope": "2H", "quadrupole_coupling_size_MHz": 0.254, "highest_NQR_line_MHz": 0.199}, "H2": {"Vzz_1e21_V_per_m2": 2.78, "asymmetry": 0.12, "isotope": "2H", "quadrupole_coupling_size_MHz": 0.192, "highest_NQR_line_MHz": 0.15}, "H3": {"Vzz_1e21_V_per_m2": 2.82, "asymmetry": 0.15, "isotope": "2H", "quadrupole_coupling_size_MHz": 0.195, "highest_NQR_line_MHz": 0.154}, "H4": {"Vzz_1e21_V_per_m2": 4.0, "asymmetry": 0.1, "isotope": "2H", "quadrupole_coupling_size_MHz": 0.276, "highest_NQR_line_MHz": 0.214}, "H5": {"Vzz_1e21_V_per_m2": 3.46, "asymmetry": 0.14, "isotope": "2H", "quadrupole_coupling_size_MHz": 0.239, "highest_NQR_line_MHz": 0.188}, "H6": {"Vzz_1e21_V_per_m2": 3.43, "asymmetry": 0.14, "isotope": "2H", "quadrupole_coupling_size_MHz": 0.237, "highest_NQR_line_MHz": 0.186}, "H7": {"Vzz_1e21_V_per_m2": 3.51, "asymmetry": 0.13, "isotope": "2H", "quadrupole_coupling_size_MHz": 0.242, "highest_NQR_line_MHz": 0.19}, "H8": {"Vzz_1e21_V_per_m2": 3.42, "asymmetry": 0.13, "isotope": "2H", "quadrupole_coupling_size_MHz": 0.236, "highest_NQR_line_MHz": 0.185}, "H9": {"Vzz_1e21_V_per_m2": 3.12, "asymmetry": 0.12, "isotope": "2H", "quadrupole_coupling_size_MHz": 0.215, "highest_NQR_line_MHz": 0.168}, "H10": {"Vzz_1e21_V_per_m2": 2.98, "asymmetry": 0.14, "isotope": "2H", "quadrupole_coupling_size_MHz": 0.206, "highest_NQR_line_MHz": 0.162}, "H11": {"Vzz_1e21_V_per_m2": 2.96, "asymmetry": 0.18, "isotope": "2H", "quadrupole_coupling_size_MHz": 0.205, "highest_NQR_line_MHz": 0.163}, "H12": {"Vzz_1e21_V_per_m2": 3.54, "asymmetry": 0.14, "isotope": "2H", "quadrupole_coupling_size_MHz": 0.245, "highest_NQR_line_MHz": 0.192}, "H13": {"Vzz_1e21_V_per_m2": 3.95, "asymmetry": 0.13, "isotope": "2H", "quadrupole_coupling_size_MHz": 0.273, "highest_NQR_line_MHz": 0.213}, "H14": {"Vzz_1e21_V_per_m2": 2.92, "asymmetry": 0.15, "isotope": "2H", "quadrupole_coupling_size_MHz": 0.202, "highest_NQR_line_MHz": 0.159}, "S1": {"Vzz_1e21_V_per_m2": 2.03, "asymmetry": 0.19, "isotope": "33S", "quadrupole_coupling_size_MHz": 3.41, "highest_NQR_line_MHz": 1.71}, "S2": {"Vzz_1e21_V_per_m2": 2.7, "asymmetry": 0.55, "isotope": "33S", "quadrupole_coupling_size_MHz": 4.52, "highest_NQR_line_MHz": 2.38}, "O1": {"Vzz_1e21_V_per_m2": 13.5, "asymmetry": 0.25, "isotope": "17O", "quadrupole_coupling_size_MHz": 8.33, "highest_NQR_line_MHz": 2.47}, "O2": {"Vzz_1e21_V_per_m2": 13.3, "asymmetry": 0.08, "isotope": "17O", "quadrupole_coupling_size_MHz": 8.21, "highest_NQR_line_MHz": 2.46}, "O3": {"Vzz_1e21_V_per_m2": -14.7, "asymmetry": 0.64, "isotope": "17O", "quadrupole_coupling_size_MHz": 9.13, "highest_NQR_line_MHz": 2.56}, "O4": {"Vzz_1e21_V_per_m2": -14.5, "asymmetry": 0.71, "isotope": "17O", "quadrupole_coupling_size_MHz": 8.96, "highest_NQR_line_MHz": 2.49}, "O5": {"Vzz_1e21_V_per_m2": 13.3, "asymmetry": 0.1, "isotope": "17O", "quadrupole_coupling_size_MHz": 8.21, "highest_NQR_line_MHz": 2.46}, "O6": {"Vzz_1e21_V_per_m2": -10.9, "asymmetry": 0.69, "isotope": "17O", "quadrupole_coupling_size_MHz": 6.78, "highest_NQR_line_MHz": 1.89}, "O7": {"Vzz_1e21_V_per_m2": 13.4, "asymmetry": 0.24, "isotope": "17O", "quadrupole_coupling_size_MHz": 8.28, "highest_NQR_line_MHz": 2.46}, "O8": {"Vzz_1e21_V_per_m2": 14.1, "asymmetry": 0.21, "isotope": "17O", "quadrupole_coupling_size_MHz": 8.74, "highest_NQR_line_MHz": 2.6}, "O9": {"Vzz_1e21_V_per_m2": -13.9, "asymmetry": 0.53, "isotope": "17O", "quadrupole_coupling_size_MHz": 8.6, "highest_NQR_line_MHz": 2.46}, "O10": {"Vzz_1e21_V_per_m2": -14.9, "asymmetry": 0.7, "isotope": "17O", "quadrupole_coupling_size_MHz": 9.25, "highest_NQR_line_MHz": 2.57}, "O11": {"Vzz_1e21_V_per_m2": 13.1, "asymmetry": 0.21, "isotope": "17O", "quadrupole_coupling_size_MHz": 8.09, "highest_NQR_line_MHz": 2.41}, "O12": {"Vzz_1e21_V_per_m2": -14.3, "asymmetry": 0.52, "isotope": "17O", "quadrupole_coupling_size_MHz": 8.85, "highest_NQR_line_MHz": 2.53}, "O13": {"Vzz_1e21_V_per_m2": -12.6, "asymmetry": 0.59, "isotope": "17O", "quadrupole_coupling_size_MHz": 7.81, "highest_NQR_line_MHz": 2.21}, "O14": {"Vzz_1e21_V_per_m2": 14.2, "asymmetry": 0.16, "isotope": "17O", "quadrupole_coupling_size_MHz": 8.77, "highest_NQR_line_MHz": 2.62}, "O15": {"Vzz_1e21_V_per_m2": 13.4, "asymmetry": 0.08, "isotope": "17O", "quadrupole_coupling_size_MHz": 8.27, "highest_NQR_line_MHz": 2.48}}}, "structure": {"cell": {"a": 6.355, "b": 6.267, "c": 14.896, "alpha": 87.03, "beta": 91.93, "gamma": 79.75}, "sites": [["Zn", "1a", 0, 0, 0], ["Fe", "2i", 0.3979, 0.3483, 0.3168], ["H", "2i", -0.0007, 0.7578, 0.1631], ["H", "2i", 0.0241, 0.3801, 0.2341], ["H", "2i", 0.0891, 0.138, 0.2756], ["H", "2i", 0.165, 0.2493, 0.111], ["H", "2i", 0.1901, 0.3444, 0.0119], ["H", "2i", 0.189, 0.3133, 0.4754], ["H", "2i", 0.2269, 0.8206, 0.1454], ["H", "2i", 0.2464, 0.5007, 0.6211], ["H", "2i", 0.2955, 0.9922, 0.6768], ["H", "2i", 0.2858, 0.0822, 0.4432], ["H", "2i", 0.3049, 0.6833, 0.5524], ["H", "2i", 0.3404, 0.7359, 0.9488], ["H", "2i", 0.3912, 0.9693, 0.9236], ["H", "2i", 0.4767, 0.0494, 0.7419], ["S", "2i", 0.0934, 0.7723, 0.3855], ["S", "2i", 0.3714, 0.4019, 0.8378], ["O", "2i", 0.0239, 0.0316, 0.665], ["O", "2i", 0.0542, 0.3614, 0.5779], ["O", "2i", 0.0754, 0.8494, 0.1262], ["O", "2i", 0.1009, 0.2699, 0.0505], ["O", "2i", 0.1713, 0.4126, 0.7829], ["O", "2i", 0.1484, 0.2585, 0.2453], ["O", "2i", 0.2303, 0.8338, 0.4583], ["O", "2i", 0.2348, 0.6448, 0.3206], ["O", "2i", 0.2933, 0.2388, 0.4352], ["O", "2i", 0.3151, 0.8877, 0.9644], ["O", "2i", 0.3348, 0.455, 0.9307], ["O", "2i", 0.3451, 0.6025, 0.6113], ["O", "2i", 0.4522, 0.9672, 0.6884], ["O", "2i", 0.4939, 0.5672, 0.7989], ["O", "2i", 0.5006, 0.1809, 0.8336]], "relaxed_in": "r²SCAN+U+rVV10 (U = 2.5 eV on Fe)", "starting_structure": "a calculated one from the Materials Project"}, "ground_state": {"method": "r²SCAN+U+rVV10", "program": "dft", "energy_above_hull_meV_per_atom": 1, "magnetic_order": "antiferromagnetic", "kind_of_order_is_decided_in_this_method": false}, "notes_on_the_results": {"notes": ["The remaining notes are on the crystal's structure and ground state.", "The magnetic order is undecided, since the lowest states are too close to rank with confidence."]}, "run_times": {"this_property": ["r²SCAN+U+rVV10 single point with electric field gradients (65 atoms, 72 k-points, spin-polarised): 3.1 min on 16 vCPUs (AMD EPYC)."]}}